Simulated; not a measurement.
{"step": "Ru(dmpd)2* → Ru(CH3C(CH)CHC(CH2)CH3)(dmpd)* + H*", "covered_by": "CO*, 12 in the cell, or 7.5 a nm²", "abbreviations": {"dmpd": "2,4-dimethylpentadienyl, C7H11"}, "face": "Ru(0001)", "about": "Part of a network of reactions for the thermal atomic layer deposition of Ru on itself. The slab was cut from the crystal at rev-vdW-DF2's lattice (a = 2.711, c = 4.276 Å), and is 6.4 Å thick, with its lowest 50% of atoms held. In rev-vdW-DF2's tests of this slab with Cl, CO and an adatom, a finer k-mesh than the energies' moved an energy of adsorption by up to 0.01 eV (0.5%), a wider cell (where the site was the same) by 0.01 eV (0.6%), and more held layers by 0.07 eV (3.3%), where the percentages are of those energies' mean size.", "method": "Plane-wave PAW DFT in our DFT code. rev-vdW-DF2 made the structures and vibrations, from starts that learned potentials proposed, and r²SCAN+rVV10, optB88-vdW and RPBE are single points on those structures. optB88-vdW is close kin to rev-vdW-DF2, so their agreement shows little. RPBE has no dispersion, so it binds large fragments too weakly, to the slab and to each other. A star marks what is adsorbed. Energies are electronic, with no zero-point energy unless they say so. PET-MAD ran with D3 dispersion. The slab is Ru100, with its lowest 50 atoms held, in a cell of 1.59 nm² by 27.5 Å, with a dipole correction. Its k-mesh is 2×2 shifted for structures and 3×3 shifted for energies, which are extrapolated from a Gaussian smearing of 0.2 eV. Each energy had a search for lower electronic states. rev-vdW-DF2's also tested for a magnet, and the other methods have spin only where it found one. In a bond or a structure the slab's atoms are marked (s) and the layer's (l), and z is from the slab's highest atom under the layer alone. Atoms count as bonded within 1.22 times the sum of their covalent radii plus 0.1 Å, and hollows of different stacking aren't told apart. Wavenumbers are with the slab held still, so by the reduced mass the stretch of a bond to one of its atoms is too low, by up to about half where that atom is much the lighter. The layer is held still too, so the stretch of a heavy atom's bond to one of its light atoms can be several times too low. The layer's copies are spectators, and whatever the equation names is added to them. Every structure has that same count, which stay whole on the slab but are arranged anew, and its energy is taken against the layer alone, as its own search arranged it, which needn't be the lowest way. What is added can squeeze the spectators into the rest of a small cell, which can cost more than on a wide face at this coverage. Only a metal atom that is added, bare or in a complex, may bond to spectators, and not if one of its ligands is their like. Any other bond to one counts as another species, and so as another step. Whether such a layer would form, or last at a process's temperature, isn't tested here. Each reactant and product is at its lowest found, in a cell of its own with the whole layer. But Ru(dmpd)2* was sought by landing the free molecule, so a lower form may lie behind a barrier. A path may pass through such a form, and the values still count from the given one.", "the_layer_alone_in_rev-vdW-DF2": {"copies_by_their_bonds": {"C to 1 Ru": 9, "C to 3 Ru": 3}}, "search": "The learned potential PET-MAD began 18 scans and 40 guesses with the bonds half made, tried tops in 64 further arrangements of the spectators, and refined the lowest. A further search put DFT's top on the clean face among the spectators. Another search began from a low pose of Ru(dmpd)2* that DFT had relaxed. DFT tried only the lowest few paths, and a lower one may exist. Moves between sites, of the spectators too, are taken to be faster than the step.", "known_errors": ["Against 15 barriers of small molecules on Ru, Rh, Ir and NiAl, derived from measurements (three are those of functionals that match molecular beams, one of them RPBE), the mean absolute error was 0.41 eV (46% of the mean size) in rev-vdW-DF2, 0.50 (55%) in r²SCAN+rVV10, 0.35 (39%) in optB88-vdW and 0.16 (18%) in RPBE. On average rev-vdW-DF2 put the 7 from the gas 0.56 eV (77%) too low, the 5 splittings on the surface 0.29 eV (31%) too low and the 3 recombinations 0.28 eV (22%) too high. In rev-vdW-DF2, 29 differences between them of over 0.2 eV (0.87 on average) were 58% off, and 86% had the right sign. So rev-vdW-DF2 missed our pass mark (0.2 eV and 25%, with differences under 50% off and 85% right in sign). RPBE met it. Trends between faces are barely tested. No measured case had a halogen, a precursor or a large ligand, or was on Mo or a silicide.", "In all 26 whole reactions that were checked against tabulated enthalpies (of metal halides, carbonyls and RuO₄), all four methods put the way from the gaseous precursor to the film too far uphill, by a mean 1.6 to 1.9 eV a molecule (47% to 57% of the mean size). Their spread doesn't show this error, and how it's shared among the steps is unknown.", "That check is of clean faces. Among spectators only two values were checked, water's binding among O on Ru and CO's barrier to burning among O on Rh (with 0.44 of a layer, against the measured 0.5), and the mean absolute error was 0.18 eV (20% of the mean size) in rev-vdW-DF2, 0.33 (37%) in r²SCAN+rVV10, 0.18 (21%) in optB88-vdW and 0.27 (30%) in RPBE. These are too few for a pass.", "A lower arrangement may exist. A fragment that is no step's reactant has seldom had such a start.", "Of 161 random states and tops on covered faces, a search twice as long from another seed found one lower by over 0.1 eV for 29 (18%), by 1.12 eV at most, and only a higher one for 25. It found one for 1 of the 2 that had none.", "In 14 random cases with no spin in the narrower cells, VASP's r²SCAN+rVV10 gave the saddles' heights over their two ends within 0.008 eV of this program's on average (1.0% of their mean size), and 0.04 eV at worst."], "outcome": "The top is a saddle that was converged on DFT's forces, with a negative curvature along its mode. DFT relaxations from its two sides gave the structures before and after it. Those could stop at 0.05 eV/Å, so either may be a shelf and no true minimum.", "top_above_the_reactants_eV": {"covered": {"rev-vdW-DF2": 0.82, "r²SCAN+rVV10": 0.86, "optB88-vdW": 0.9, "RPBE": 0.98, "range": "0.16 eV, 18% of their mean size (0.08 eV without RPBE)"}, "clean": {"rev-vdW-DF2": 0.23, "r²SCAN+rVV10": 0.25, "optB88-vdW": 0.29, "RPBE": 0.35}}, "top_above_the_free_molecule_eV": {"covered": {"rev-vdW-DF2": -0.85, "r²SCAN+rVV10": -1.11, "optB88-vdW": -0.51, "RPBE": 3.69, "range": "4.80 eV, 312% of their mean size (0.60 eV without RPBE)", "signs": "differ, but only by RPBE's"}, "clean": {"rev-vdW-DF2": -1.23, "r²SCAN+rVV10": -1.71, "optB88-vdW": -1.13, "RPBE": 1.31}}, "rise_of_the_top_from_the_clean_face_eV": {"rev-vdW-DF2": 0.37, "r²SCAN+rVV10": 0.59, "optB88-vdW": 0.62, "RPBE": 2.38, "range": "2.01 eV, 203% of their mean size (0.25 eV without RPBE)", "signs": "agree"}, "rates": {"about": "By transition-state theory, at kT/h over the highest in free energy of the top and the two sides, with no tunnelling, diffusion or count of equivalent paths. Where two fragments meet, a constant is per site, and is to be multiplied by both coverages. The adsorbate's atoms vibrate harmonically on a rigid slab, with imaginary modes and those under 50 cm⁻¹ raised to that, which understates the entropy of what is loosely bound. They leave out the layer's own vibrations and the entropy of its arrangements. The products apart have no energy here, so no rise to them is counted.", "°C": [200, 300, 400], "forward": {"rev-vdW-DF2_zero_point_change_to_the_top_eV": -0.15, "rev-vdW-DF2_prefactor_over_the_top_at_300_°C_per_s": "3.8e+12", "log10_rate_constant_per_s": {"rev-vdW-DF2": [5.4, 6.7, 7.6], "r²SCAN+rVV10": [5.0, 6.4, 7.3], "optB88-vdW": [4.6, 6.0, 7.0], "RPBE": [3.7, 5.3, 6.4], "range": [1.7, 1.4, 1.2], "range_without_RPBE": [0.8, 0.7, 0.6]}}, "from_the_gas": {"about": "Of an ideal gas that is trapped at every collision, and then either leaves or takes this step, on 15 sites a nm². It assumes a free way to where the path begins, which may be a ready hole in the layer, so the real chance may be orders of magnitude lower.", "collisions_per_site_and_s_at_10_Pa": [4700.0, 4300.0, 4000.0], "log10_chance_per_collision_if_the_way_in_is_free": {"rev-vdW-DF2": [0.0, 0.0, 0.0], "r²SCAN+rVV10": [0.0, 0.0, 0.0], "optB88-vdW": [0.0, -0.1, -0.4], "RPBE": [-43.1, -36.4, -31.6], "range": [43.1, 36.4, 31.6], "range_without_RPBE": [0.0, 0.1, 0.4]}}}, "in_rev-vdW-DF2": {"apart": {"Ru(dmpd)2*": "C to 1 Ru (×2)", "H*": "H to 3 Ru"}, "along_the_path": {"before": {"eV_against_the_top_on_the_structures_mesh": -0.82, "parting_C31–H32_Å": 1.1, "bonded": "C to 1 Ru (×2)"}, "top": {"eV_against_the_top_on_the_structures_mesh": 0.0, "parting_C31–H32_Å": 1.63, "bonded": "C to 1 Ru (×2); H to 1 Ru"}, "after": {"eV_against_the_top_on_the_structures_mesh": -0.53, "parting_C31–H32_Å": 2.68, "bonded": "C to 1 Ru (×2); C to 2 Ru; H to 3 Ru"}}, "at_the_top": {"bonds_to_the_slab_Å": {"C20–Ru(s)": [2.2], "C31–Ru(s)": [2.19], "H32–Ru(s)": [1.73]}, "own_bonds_Å": {"Ru1–C2": 2.16, "Ru1–C5": 2.21, "C2–C5": 1.43, "C5–C6": 1.5, "Ru1–C10": 2.22, "C5–C10": 1.43, "Ru1–C12": 2.23, "C10–C12": 1.43, "Ru1–C13": 2.2, "C12–C13": 1.43, "C12–C16": 1.5, "Ru1–C20": 2.33, "Ru1–C23": 2.18, "C20–C23": 1.46, "C23–C24": 1.5, "Ru1–C28": 2.26, "C23–C28": 1.44, "Ru1–C30": 2.19, "C28–C30": 1.46, "Ru1–C31": 2.22, "C30–C31": 1.43, "C30–C34": 1.5}, "bader_charge_e": 0.39, "bader_charges_e": {"Ru1": 0.76, "C2": -0.11, "C5": -0.06, "C6": 0.02, "C10": -0.1, "C12": -0.06, "C13": -0.13, "C16": 0.02, "C20": -0.24, "C23": -0.09, "C24": 0.02, "C28": -0.17, "C30": -0.1, "C31": -0.31, "C34": 0.01}, "work_function_eV": {"the_layer_alone": 6.45, "with_it": 5.13}, "wavenumbers_cm-1": "978i 49 55 61 84 90 95 110 134 145 155 165 172 184 206 230 239 262 266 275 314 342 347 352 375 391 405 411 420 429 436 438 456 505 519 529 544 596 617 652 745 805 841 849 851 855 879 922 928 934 944 962 967 974 975 982 983 997 1001 1009 1013 1046 1065 1128 1185 1189 1251 1272 1283 1301 1341 1346 1350 1359 1361 1366 1369 1372 1381 1415 1418 1422 1427 1438 1441 1446 1450 1476 1486 1554 2659 2678 2688 2942 2944 2983 2989 3011 3015 3030 3034 3036 3055 3059 3063 3065 3067 3069 3089 3120 3141", "to_the_nearest_spectators_Å": ["H33–O(l) 2.20", "H29–O(l) 2.21", "H19–O(l) 2.42"], "structure_Å": "Ru1 0.00 0.00 3.78; C2 1.20 -0.06 5.57; H3 0.85 0.69 6.29; H4 2.29 -0.05 5.46; C5 0.59 -1.34 5.43; C6 1.41 -2.60 5.39; H7 2.47 -2.39 5.18; H8 1.37 -3.06 6.38; H9 1.04 -3.34 4.66; C10 -0.82 -1.47 5.22; H11 -1.18 -2.47 4.97; C12 -1.77 -0.41 5.07; C13 -1.38 0.95 5.21; H14 -0.82 1.30 6.07; H15 -2.10 1.69 4.83; C16 -3.14 -0.76 4.56; H17 -3.16 -1.73 4.03; H18 -3.83 -0.83 5.42; H19 -3.54 0.02 3.90; C20 -1.05 1.22 2.09; H21 -1.20 0.10 2.16; H22 -1.93 1.75 2.47; C23 0.21 1.79 2.55; C24 0.22 3.24 2.93; H25 -0.71 3.53 3.44; H26 0.25 3.89 2.02; H27 1.09 3.51 3.53; C28 1.48 1.12 2.49; H29 2.30 1.69 2.92; C30 1.72 -0.32 2.46; C31 0.71 -1.29 2.12; H32 -0.61 -1.63 1.24; H33 0.95 -2.30 2.45; C34 3.09 -0.80 2.85; H35 3.75 -0.82 1.95; H36 3.07 -1.83 3.23; H37 3.61 -0.13 3.55; Ru(s) -0.93 1.16 -0.10; Ru(s) 0.45 -1.19 -0.05; O(l) 0.48 -4.44 2.65; O(l) 4.36 2.46 2.68; O(l) -4.69 1.66 2.54"}}, "notes": ["In RPBE the reactant lies above the free molecule at this structure, so barriers and rates from that state mean little there."], "doubts": ["The barrier to getting through the layer from the gas has no estimate here, and may be what limits this step."], "run_times": ["a search for a fragment's layers with the learned potential PET-MAD (162 atoms): 6,387 s on 16 vCPUs (Intel Xeon).", "anneals by molecular dynamics, and relaxations with a learned potential, and not DFT (124 atoms): 108 s on one shared H100.", "relaxations with a learned potential, and not DFT (124 atoms): 2 s on one shared H100.", "rev-vdW-DF2 relaxation of a slab in our DFT code, 4 runs (124 atoms): 232 to 694 s each on 16 vCPUs (AMD EPYC).", "rev-vdW-DF2 single point on a slab in our DFT code, with a search for lower electronic states, 3 runs (124 atoms): 91 to 3,045 s each on 16 vCPUs (AMD EPYC, Intel Xeon).", "a search for a fragment's poses with the learned potential PET-MAD (137 atoms): 585 s on 16 vCPUs (AMD EPYC).", "a search for a step's saddles with the learned potential PET-MAD, 4 runs (137 to 161 atoms): 640 to 2,224 s each on 16 vCPUs (AMD EPYC, Intel Xeon).", "a search for a fragment's poses among spectators with the learned potential PET-MAD (161 atoms): 596 s on 16 vCPUs (Intel Xeon).", "rev-vdW-DF2 search for a saddle and its ends in our DFT code, with the learned potential PET-MAD choosing the steps, 4 runs (161 atoms): 1,796 to 3,448 s each on 16 vCPUs (AMD EPYC, Intel Xeon).", "r²SCAN+rVV10 single point on a slab in our DFT code, with a search for lower electronic states, 2 runs (124 to 161 atoms): 913 to 1,275 s each on 16 vCPUs (Intel Xeon).", "optB88-vdW single point on a slab in our DFT code, with a search for lower electronic states, 2 runs (124 to 161 atoms): 215 to 238 s each on 16 vCPUs (Intel Xeon).", "RPBE single point on a slab in our DFT code, with a search for lower electronic states, 2 runs (124 to 161 atoms): 228 to 246 s each on 16 vCPUs (Intel Xeon).", "a run of our DFT code that needed more memory (161 atoms): 1,398 s on 16 vCPUs (Intel Xeon).", "rev-vdW-DF2 single point on a slab in our DFT code, with a search for lower electronic states (161 atoms): 560 s on 32 vCPUs (AMD EPYC).", "rev-vdW-DF2 force constants of an adsorbate by finite differences in our DFT code, 7 runs (161 atoms): 2,138 to 5,242 s each on 16 vCPUs (Intel Xeon)."]}